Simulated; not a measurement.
{"formula": "Y5Bi4Se", "space_group": "I4/m", "property": "surface energy and work function", "of": {"face": "(1 0 0)", "termination": "half a plane of YSe, with YBi at 0.96 Å beneath it as cut"}, "method": {"name": "r²SCAN+rVV10 on a slab", "program": "dft", "known_error": "In our r²SCAN tests, work functions were 0.2 eV too low on average and up to 0.7 (37 faces of 16 crystals), and five elements' mean surface energies within 21% of measurement; compounds' are untested."}, "notes": ["The surface stress is rough: in our test on one face of a metal, it went from 0.8 to 1.9 N/m with the mesh and the thickness.", "The cut leaves half of one plane on each side, and a face that ends in a whole plane can have very different values.", "The cut breaks 9.9 Y–Bi (3.09 to 3.14 Å) and 3.3 Y–Se (3.01 Å) bonds per nm², for the two new faces together.", "The slab is bare and stoichiometric. A learned potential (PET-OMat) chose its cut and starting positions, from which r²SCAN+rVV10 relaxed it. A reconstruction may have been missed, and no other thickness was tried.", "The values leave out spin–orbit coupling."], "structure": {"cell": {"a": 9.78, "c": 6.205}, "sites": [["Y", "2a", 0, 0, 0], ["Y", "8h", 0.209, 0.4007, 0], ["Bi", "8h", 0.0962, 0.699, 0], ["Se", "2b", 0, 0, 0.5]], "relaxed_in": "r²SCAN+rVV10", "starting_structure": "a calculated one from the Alexandria database", "slab": {"atoms": 60, "thickness_A": 14.7, "surface_cell": {"a": 6.21, "b": 19.56, "gamma": 90.0}}}, "values": {"surface_energy_J_per_m2": 0.88, "work_function_eV": 3.27, "tensile_surface_stress_averaged_over_directions_N_per_m": 0.6, "outer_atoms_move_out_from_slab_middle_A": {"Y": -0.28, "Se": -0.11}}, "ground_state": {"method": "r²SCAN+rVV10", "program": "dft", "energy_above_hull_meV_per_atom": 9, "magnetic_order": "none"}, "notes_on_the_results": {"notes": ["Another cut of this face gives 0.89 J/m², as the mean of its two sides."]}, "run_times": {"this_property": ["The learned potential PET-OMat, first guess at the structure, which DFT may not use (10 atoms): 8 s on 4 vCPUs (AMD EPYC).", "The learned potential PET-OMat, screening and relaxations of candidate slabs, 3 runs (at most 112 atoms): from 41 s (1 face) to 2.8 min (14 faces) on 16 vCPUs (Intel Xeon), summing to 4.3 min.", "r²SCAN+rVV10 relaxation in a fixed cell, 5 runs (cell with vacuum): from 31 s (20 atoms, 36 k-points, 4 steps) to 1.9 min (60 atoms, 12 k-points, 5 steps) on 16 vCPUs (AMD EPYC), summing to 4.3 min.", "r²SCAN+rVV10 single point, 9 runs: from 31 s (20 atoms, 81 k-points, cell with vacuum) to 2.0 min (60 atoms, 27 k-points, cell with vacuum) on 16 vCPUs, summing to 8.3 min.", "Together these used 4.5 vCPU-hours.", "These runs were for 5 cuts of its faces together."]}}